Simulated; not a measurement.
{"formula": "LiI", "space_group": "Fm-3m", "property": "the optical frequencies, with the atoms that move in each", "method": {"name": "lattice dynamics at Γ, starting from the crystal as relaxed in LAK", "program": "VASP 6.6.1", "run_in": "LAK", "as_run": ["VASP left the PAW compensation charge out of the functional (LNOAUGXC), except in each run's rough start in PBEsol.", "VASP calculated the vibrations at Γ from displacements in LAK, for the relaxed crystal."], "in_general": "The harmonic frequencies at the zone centre of the primitive cell are calculated in the ground state's own method and magnetic order, for a metal or an insulator. They leave out the longitudinal shift, anharmonicity and the rest of the zone, so they can't show that a crystal is stable. Against 15 or more crystals' measurements, r²SCAN's and HSE06's highest frequency was typically 2 or 3% off, more if soft. Our DFT code gives the force constants, or VASP the forces on displaced atoms, from which our own scripts take them. The scripts impose the crystal's symmetry and the acoustic sum rule, and find the modes."}, "notes": ["VASP calculated the vibrations at Γ from displacements in LAK, for the relaxed crystal."], "structure": {"cell": {"a": 6.106}, "sites": [["Li", "4a", 0, 0, 0], ["I", "4b", 0.5, 0.5, 0.5]], "relaxed_in": "LAK", "starting_structure": "a measured one from the Crystallography Open Database"}, "values": {"lowest_optical_vibration_at_Γ_in_cm⁻¹": 72, "highest_vibration_at_Γ_without_the_longitudinal_shift_in_cm⁻¹": 72}, "notes_on_the_results": {"notes": ["Optical vibrations at Γ in cm⁻¹: 72 (×3). Its kinetic energy is 95% Li. In a polar crystal these are the transverse frequencies.", "Each element's frequency in cm⁻¹, if one of its atoms moved in every primitive cell, all in step, with the other atoms held, as a root mean square over sites and directions: Li 70 and I 16. The root mean square of all the frequencies at Γ, with the three acoustic ones as zero, is 51 cm⁻¹.", "VASP left the PAW compensation charge out of the functional (LNOAUGXC), except in each run's rough start in PBEsol. The crystal was first relaxed again with that setting, which made its volume 0.6% larger. This calculation doesn't test the error that LNOAUGXC itself brings."]}, "run_times": {"this_calculation": ["VASP, LAK single point, 2 runs (2 atoms): 75 s (5×5×5 k-mesh, light settings) and 2.7 min (7×7×7 k-mesh) on 4 vCPUs (AMD EPYC).", "The learned potential PET-OMat, finite-difference Hessian to precondition DFT's relaxation (2 atoms): 14 s on 4 vCPUs (AMD EPYC).", "VASP, LAK relaxation (2 atoms, 5×5×5 k-mesh, 3 steps): 11 min on 4 vCPUs (AMD EPYC).", "VASP, LAK single point with band energies (2 atoms, 6×6×6 k-mesh, bands at 61 k-points): 3.8 min on 4 vCPUs (AMD EPYC).", "VASP, LAK forces in one displaced cell for Γ phonons, 2 runs (2 atoms, 6×6×6 k-mesh): 3.1 min each on 4 vCPUs (AMD EPYC).", "Together these used 1.7 vCPU-hours."]}}